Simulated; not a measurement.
{"formula": "PdIn", "space_group": "Pm-3m", "property": "sound speeds, the Debye temperature, and rough estimates of the thermal conductivity", "method": {"name": "Christoffel's equation for sound, starting from the crystal as relaxed in r²SCAN", "program": "dft", "run_in": "r²SCAN", "by_quantity": ["Debye temperature, longitudinal speed of sound, transverse speed of sound: r²SCAN, from the elastic constants"], "in_general": "The elastic constants, from strained cells in the ground state's own method, give the speeds and the Debye temperature. Cahill's model gives the conductivity of a glass, and Slack's formula a rough one for the crystal, with no scattering calculated and the anharmonicity guessed from Poisson's ratio. In our test on 51 measured crystals, with r²SCAN's elastic constants, Slack's was typically off by a factor of 2.6, either way. The ground state's own program gives the stresses. Our own scripts fit the elastic constants to them, and apply the published formulas."}, "values": {"longitudinal_sound_speed_of_a_polycrystal_in_km/s": 4.14, "shear_sound_speed_of_a_polycrystal_in_km/s": 1.82, "Debye_mean_of_the_sound_speeds_in_km/s": 2.02, "highest_sound_speed_in_any_direction_in_km/s": 4.47, "lowest_sound_speed_in_any_direction_in_km/s": 1.25, "acoustic_impedance_of_a_polycrystal_in_MRayl": 43.6, "Debye_temperature_from_the_elastic_constants_in_K": 232, "least_lattice_thermal_conductivity_at_300_K_by_Cahill's_model_in_W/(m_K)": 0.61, "lattice_thermal_conductivity_at_300_K_by_Slack's_formula_in_W/(m_K)": null}, "structure": {"cell": {"a": 3.267}, "sites": [["Pd", "1a", 0, 0, 0], ["In", "1b", 0.5, 0.5, 0.5]], "relaxed_in": "r²SCAN", "starting_structure": "a calculated one from the Materials Project"}, "notes_on_the_results": {"notes": ["Sound, from the elastic constants by the DFT code's r²SCAN: in a polycrystal 4.14 km/s lengthwise and 1.82 in shear, from a bulk modulus of 134 GPa, a shear modulus of 35.1 GPa and a density of 10.53 g/cm³. Its acoustic impedance is 43.6 MRayl.", "The three waves' speeds in km/s are 3.85, 2.34 and 2.34 along a. Over all directions they range from 1.25 to 4.47.", "Debye temperature: 232 K, from a mean speed of 2.02 km/s, which is over the single crystal's directions and weights the slowest waves most.", "Cahill's model gives 0.61 W/(m K) at 300 K for the conductivity that its lattice would have as a glass, which is roughly the least that it could have.", "In r²SCAN it is a metal, whose electrons carry and scatter heat, so Slack's estimate is left out."]}, "run_times": {"this_calculation": ["r²SCAN relaxation in a fixed cell for the elastic constants, 2 runs (2 atoms, 25×25×25 k-mesh, 1 step): 35 to 58 s each on 4 vCPUs (Intel Xeon 6975P-C)."]}}